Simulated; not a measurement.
{"formula": "MgSnF4", "space_group": "P-1", "property": "surface energy and band edges", "of": {"face": "(1 1 1)", "termination": "SnF, with F at 0.88 Å beneath it as cut"}, "method": {"name": "r²SCAN on a slab, with HSE06 for the band edges that are marked so", "program": "dft", "known_error": "In our tests on ten faces, ionisation energies were on average 0.4 eV off in HSE06 and 0.8 in r²SCAN, and up to 1.1 and 1.7 too low (MgO), and seven faces' affinities 0.3 and 0.4 eV off on average, and up to 0.9 and 1.2; the surface energy is untested."}, "notes": ["The cut isn't flat, but goes round some atoms.", "The cut breaks 9.1 Sn–F (2.21 to 2.45 Å) and 4.5 Mg–F (2.00 Å) bonds per nm², besides 4.5 Sn–F (2.53 Å) contacts, for the two new faces together.", "The slab is bare and stoichiometric. A learned potential (PET-OMat) chose its cut and starting positions, from which r²SCAN relaxed it, with its middle held. A reconstruction may have been missed.", "The values leave out spin–orbit coupling.", "The remaining notes are on the crystal's structure and ground state.", "The gap of a halide in r²SCAN is typically 25 to 35% too narrow, by our tests."], "caution": "The crystal's structure or ground state is in some doubt; see the notes after the results.", "structure": {"cell": {"a": 4.967, "b": 5.423, "c": 6.6, "alpha": 73.39, "beta": 71.06, "gamma": 89.87}, "sites": [["Mg", "1a", 0, 0, 0], ["Mg", "1e", 0.5, 0.5, 0], ["Sn", "2i", 0.231, 0.7337, 0.5722], ["F", "2i", 0.0183, 0.9669, 0.3066], ["F", "2i", 0.1864, 0.4475, 0.298], ["F", "2i", 0.2425, 0.3382, 0.8856], ["F", "2i", 0.3367, 0.8193, 0.8846]], "relaxed_in": "r²SCAN", "starting_structure": "a calculated one from the Alexandria database", "slab": {"atoms": 60, "thickness_A": 18.2, "surface_cell": {"a": 6.85, "b": 7.25, "gamma": 62.7}}}, "values": {"surface_energy_J_per_m2": 0.34, "ionisation_energy_eV": 6.03, "electron_affinity_eV": 1.98, "ionisation_energy_hse06_eV": 6.42, "electron_affinity_hse06_eV": 1.74, "gap_at_face_eV": 4.05, "tensile_surface_stress_averaged_over_directions_N_per_m": 0.5, "outer_atoms_move_out_from_slab_middle_A": {"Sn": -0.19, "F": -0.12}}, "ground_state": {"method": "r²SCAN", "program": "dft", "energy_above_hull_meV_per_atom": 27, "magnetic_order": "none"}, "notes_on_the_results": {"notes": ["Relaxing forms new Sn–F bonds of 2.09 Å in place of severed ones.", "The remaining notes are on the crystal's structure and ground state.", "Learned potentials relaxed some other structures of this formula and put them higher, and DFT didn't calculate them, so one may still be lower."]}, "run_times": {"this_property": ["The learned potential PET-OMat, first guess at the structure, which DFT may not use (12 atoms): 14 s on 4 vCPUs (AMD EPYC).", "The learned potential PET-OMat, screening and relaxations of candidate slabs, 3 runs (at most 128 atoms): from 77 s (1 face) to 7.2 min (16 faces) on 16 vCPUs, summing to 11 min.", "r²SCAN relaxation in a fixed cell, 6 runs (cell with vacuum): from 12 s (24 atoms, 12 k-points, 6 steps) to 47 s (60 atoms, 9 k-points, 7 steps) on 16 vCPUs (AMD EPYC), summing to 2.8 min.", "r²SCAN single point, 6 runs (cell with vacuum): from 8 s (36 atoms, 9 k-points) to 27 s (60 atoms, 12 k-points) on 16 vCPUs (AMD EPYC), summing to 1.7 min.", "r²SCAN single point, 6 runs: from 9 s (12 atoms, 63 k-points) to 21 s (36 atoms, 4 k-points, cell with vacuum) on 4 vCPUs (AMD EPYC), summing to 84 s.", "r²SCAN single point with band energies, 3 runs (cell with vacuum): from 34 s (36 atoms, 20 k-points, bands at 38 k-points) to 55 s (60 atoms, 12 k-points, bands at 20 k-points) on 16 vCPUs (AMD EPYC), summing to 2.3 min.", "r²SCAN single point with band energies, 2 runs (12 atoms, bands at 1 k-point): 8 s (36 k-points) and 9 s (48 k-points) on 4 vCPUs (AMD EPYC).", "HSE06 single point with band energies (12 atoms, 36 k-points, bands at 2 k-points): 13 s on 16 vCPUs (AMD EPYC).", "HSE06 single point, 3 runs (cell with vacuum): from 35 s (24 atoms, 9 k-points) to 41 s (36 atoms, 4 k-points) on 16 vCPUs (AMD EPYC), summing to 1.9 min.", "Together these used 5.5 vCPU-hours.", "These runs were for 3 cuts of its faces together."]}}